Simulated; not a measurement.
{"formula": "GaSn2Bi", "space_group": "P4/mmm", "property": "Mössbauer parameters", "of": {"nucleus": "119Sn"}, "method": {"name": "r²SCAN+rVV10", "program": "dft", "known_error": "In our tests its isomer shifts missed 27 measured ones by 0.12 mm/s on average, and its splittings were typically a quarter off, and too large for tin(II)."}, "notes": ["The parameters are for atoms at rest. Velocities are for the γ ray of 23.87 keV. The splitting has the sign of eQVzz, for the excited level's tabulated quadrupole moment Q of −132 mb (Stone, IAEA, INDC(NDS)-0833, 2021).", "The isomer shift is against CaSnO₃ or SnO₂, from the density at the nucleus by a straight line that is fitted to the measured shifts of 27 sites. How well it ranks similar crystals hasn't been tested.", "Spin–orbit coupling is left out, which can move the gradients at and beside Sn and Bi. In our tests it moved some heavy elements' by next to nothing, and Bi's in Bi₂Se₃ by over half.", "Where the asymmetry is near 1, the signs and Vzz's axis say little."], "caution": "The crystal's structure or ground state is in some doubt; see the notes after the results.", "structure": {"cell": {"a": 4.634, "c": 4.897}, "sites": [["Ga", "1a", 0, 0, 0], ["Sn", "2e", 0, 0.5, 0.5], ["Bi", "1c", 0.5, 0.5, 0]], "relaxed_in": "r²SCAN+rVV10", "starting_structure": "a calculated one from the Alexandria database"}, "values": {"sites": {"Sn": {"isomer_shift_mm_per_s": 2.96, "quadrupole_splitting_mm_per_s": -0.26, "Vzz_1e21_V_per_m2": 2.81, "asymmetry": 0.87, "Vzz_axis": "along c"}}}, "ground_state": {"method": "r²SCAN+rVV10", "program": "dft", "energy_above_hull_meV_per_atom": 208, "magnetic_order": "none"}, "notes_on_the_results": {"notes": ["By Löwdin's projections, Sn's valence shell holds 1.69 s and 2.22 p electrons, of which the p orbital along the axis of Vzz holds 0.72 electrons, and the two across it 0.75 each on average. These counts move charge from anions to cations, so they compare only between sites with like neighbours, and to about 0.03 electron. In our tests an imbalance of under 0.2 electron followed the gradient poorly. In a few test crystals an s electron was worth about +3.6 mm/s of shift, and a p electron −0.4.", "The remaining notes are on the crystal's structure and ground state.", "The crystal's relaxation moved far from the starting structure."]}, "run_times": {"this_property": ["r²SCAN+rVV10 single point with electric field gradients, 2 runs (4 atoms): 9 s (3,718 k-points) and 15 s (9,248 k-points) on 16 vCPUs (AMD EPYC).", "r²SCAN+rVV10 single point (4 atoms, 2,016 k-points): 22 s on 4 vCPUs (AMD EPYC).", "Together these used 7.9 vCPU-minutes."]}}